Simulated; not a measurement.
{"film": "amorphous Ga–Zn oxide (Ga:Zn = 1:5)", "defect": "one added H", "method": "Plane-wave PAW DFT in VASP 6.6.1, with the potentials In_d, Ga_d_GW, Zn, O and H, at 450 eV, in a periodic amorphous cell of about 72 metal atoms, made self-consistent at the one k-point (¼, ¼, ¼). Each run begins with a rough one in PBEsol, which in a charged cell gives a BRMIX warning, as it starts from neutral atoms. Every run is a single point at a structure that r²SCAN relaxed in our DFT code, in a cell that a learned potential had quenched. A defect's structure is a minimum from a search about one site. It needn't be the lowest there, nor its charge the stable one. The cell has one defect for about 100 O, and a uniform background cancels any charge. Its O are matched to the perfect film's by the least movement, which also names any vacant site, and a distance from the defect is from the nearest of that site and its H. r²SCAN and LAK are meta-GGAs, and HSE06 is a screened hybrid. A shift is a core electron's binding energy, as XPS sees it, less its element's mean in the perfect cell. An initial-state shift has no hole, and is that of the depth of r²SCAN's 1s level, for the metals too. A shift with the hole comes from the cost in total energy of taking an electron from one atom's O 1s, In 3d, Ga 2p or Zn 2p shell and out of the cell, while the valence electrons relax, without spin, and the atoms and the other core electrons are held. That cost less the 1s level's depth is set against its mean over eight O, or two atoms of that metal, drawn at random from the perfect cell, and the difference is added to the initial-state shift. A defect's cell is aligned with the perfect one on the levels of the half of the atoms that lie furthest from the defect. The atoms described are any hydroxyl's O, the nearest metal to any H on metal and, where electrons are trapped, the nearby metal or pair of metals whose spheres gain most s electrons in r²SCAN. Beside an H, those must also match the metals that hold the electrons in our DFT code. If that leaves no O or no metal, the most changed one is added, which is that within 4 Å whose 1s level the defect moves most, up or down. In, Ga and Zn count as bonded to O within 2.65, 2.35 and 2.5 Å, and to H within 2.45, 2.2 and 2.25, and H to O within 1.3.", "film's_making": "The film is modelled by 7 cubic, periodic and stoichiometric cells of 150 atoms, with no surface and no hydrogen of their own. A learned potential cooled each from a melt, at 30 K/ps from 1,900 to 700 K, at no pressure. Most compositions were cooled more slowly, but those like this one then tend to crystallise. 1 more of this film's cells was dropped for beginning to crystallise. r²SCAN relaxed the cells to zero pressure, though a cube keeps a shear stress of about 1 GPa, and aged them: it put a vacancy (neutral, and +2) or a proton at each O, or a hydride beside each metal atom, relaxed, undid that and relaxed again, and kept any form that was over 0.04 eV lower with no O–O or metal–metal bond. A wider search can still find lower ones. A sputtered or ALD film isn't made so, and its structure may differ.", "known_errors": "An initial-state shift can have the wrong sign beside a defect: in our first 450 or so defects, r²SCAN's hole added 0.4 to 1.0 eV at a hydroxyl, and took 0.3 to 1.0 eV from a metal with trapped electrons, 0.2 ± 0.1 from a hydride's metal and 0.1 ± 0.2 from an O beside a vacancy. Beside a charged defect that was alone, with no free carriers, the shifts would be roughly 0.2 eV higher for each positive charge and lower for each negative one, which can be 100% of them, and that isn't added. The few drawn atoms leave the zero of the shifts with a hole unsure by about 0.04 eV, or 8% of a shift of 0.5 eV. In five defects' cells, a cutoff of 600 eV or four k-points moved r²SCAN's shifts by at most 0.01 eV, or 2% of their mean size. Between gases, such shifts were within about 5% of those of PySCF with all electrons, though each metal had only two or three gases. No larger cell was tried, and no second code has repeated a film.", "lab_check": "Against hydroxyls' measured O 1s shifts in eight crystalline hydroxides and oxyhydroxides, r²SCAN's were 14% (0.16 eV) off on average, mostly too small, which passes our bar of 25%. LAK's and HSE06's were 12% off. In amorphous InGaZnO₄, ZnGa₂O₄ and ZnAl₂O₄, seven separations of O 1s from a metal's line, less the same in that metal's own oxide, were 92% (0.23 eV) off in r²SCAN, which misses that bar, though the sources themselves scatter by 0.1 to 0.3 eV. The shifts of metal–metal bonds in GaSe and InSe had the right sign and were 33% too small, but are too few for a test. No shift at a vacancy or a hydride was checked.", "series": "XPS shifts: added H atoms in amorphous Ga–Zn oxide (Ga:Zn = 1:5)", "cell": {"name": "cell 2, site 83", "atoms_with_no_defect": "Ga12 Zn60 O78", "side_Å": 12.43, "film's_density_g/cm³": 5.27}, "charge": "+1", "hydrogen_is": "a hydroxyl", "atoms_within_4_Å_of_the_defect_or_described_below,_by_their_numbers_in_this_cell,_xyz_in_Å": "H 150: 0.00 0.00 0.00; O 89: -0.90 0.39 -0.11; O 83: 1.58 -0.84 0.51; Ga 9: -1.39 0.61 1.70; Zn 45: -1.02 2.11 -1.06; O 141: 0.16 1.31 2.36; Ga 3: 2.48 -0.45 -1.06; O 117: -0.57 -2.65 -0.87; Zn 32: 0.90 -2.67 0.46; O 93: -1.85 -1.18 1.95; Zn 53: -2.16 -2.20 0.16; O 91: 2.75 1.37 -0.66; O 96: 1.67 -0.67 -2.70; O 130: 0.17 3.37 -0.01; O 140: 0.41 2.36 -2.47; Zn 28: 2.33 -0.89 2.42; Zn 41: 0.38 0.58 -3.45; O 106: -1.26 -0.30 -3.29; Zn 25: -0.96 -2.10 -2.74; Zn 71: 1.68 3.07 -1.13; Zn 42: 0.63 3.10 1.93; Zn 37: 3.29 1.39 1.16; O 99: -2.89 1.94 -1.52; O 105: -2.80 1.76 1.97", "atoms": [{"line": "O 1s of atom 89", "is": "a hydroxyl's O", "neighbours_(and_how_many_O_each_metal_has)": "Ga at 1.89 Å (4 O), Zn at 1.96 Å (4 O); H at 0.988 Å", "from_the_defect_Å": 0.99, "in_the_perfect_film": "Ga at 1.83 Å (4 O), Zn at 1.93 Å (4 O), Zn at 1.94 Å (4 O)", "moved_from_there_Å": 1.21, "initial-state_shift_in_r²SCAN_eV": 0.27, "of_which_the_change_from_the_perfect_film_eV": 0.72, "shift_with_the_hole_eV": {"r²SCAN": 1.07, "LAK": 1.2, "HSE06": 1.07}}, {"line": "Ga 2p of atom 9", "is": "the most changed metal within 4 Å", "neighbours": "O at 1.82, 1.84, 1.88 and 1.89 Å; nearest metal Zn at 3.05 Å", "from_the_defect_Å": 2.28, "in_the_perfect_film": "O at 1.83, 1.84, 1.85 and 1.90 Å; nearest metal Zn at 3.13 Å", "moved_from_there_Å": 0.26, "initial-state_shift_in_r²SCAN_eV": -0.02, "of_which_the_change_from_the_perfect_film_eV": 0.41, "shift_with_the_hole_eV": {"r²SCAN": 0.0, "LAK": 0.04, "HSE06": 0.0}}], "other_atoms_within_4_Å": {"columns": "the atom (and its neighbours), its distance from the defect in Å, its initial-state shift in r²SCAN, and the change in that from the perfect film, in eV", "rows": ["O 83 (GaZn2) 1.86 -0.32 0.26", "Zn 45 (4 O) 2.57 0.12 0.28", "O 141 (GaZn2) 2.70 -0.55 -0.03", "Ga 3 (4 O) 2.73 -0.14 0.07", "O 117 (Zn4) 2.85 -0.28 -0.02", "Zn 32 (4 O) 2.86 -0.51 0.04", "O 93 (GaZn3) 2.94 0.39 0.01", "Zn 53 (4 O) 3.09 -0.17 0.03", "O 91 (GaZn3) 3.15 0.56 -0.01", "O 96 (Ga2Zn) 3.24 0.22 0.02", "O 130 (Zn4) 3.38 0.09 0.08", "O 140 (GaZn3) 3.43 0.33 0.13", "Zn 28 (4 O) 3.47 -0.28 0.11", "Zn 41 (4 O) 3.52 -0.24 0.05", "O 106 (Zn3) 3.54 -0.99 0.07", "Zn 25 (4 O) 3.58 -0.70 0.15", "Zn 71 (4 O) 3.68 0.18 0.03", "Zn 42 (4 O) 3.71 -0.16 -0.07", "Zn 37 (3 O) 3.76 1.24 0.00", "O 99 (Zn4) 3.80 0.13 0.67", "O 105 (GaZn2) 3.85 0.26 0.65"]}, "initial-state_shifts_in_r²SCAN_of_the_cell's_77_O_other_than_a_hydroxyl's": {"mean_change_from_the_perfect_film_of_the_11_within_4_Å_eV": 0.17, "greatest_eV": {"here": 0.95, "at_the_same_sites_in_the_perfect_film": 0.72}, "number_over_+0.8_eV": {"here": 1, "at_the_same_sites_in_the_perfect_film": 0}}, "rough_addition_to_the_shifts_beside_the_defect_if_it_were_alone,_with_no_background_or_free_carriers,_as_a_point_charge_in_the_film's_calculated_static_permittivity_eV": 0.24, "mean_seconds_for_one_hole_on_16_vCPUs,_with_the_last_two_starting_from_r²SCAN's_orbitals": {"the start in PBEsol": 362, "r²SCAN": 402, "LAK": 462, "HSE06": 2793}, "run_times": ["r²SCAN ground state, with core levels and field gradients, in VASP, 2 runs (150 to 151 atoms): 385 to 541 s each on 16 vCPUs (AMD EPYC).", "single points with a core hole in r²SCAN, then LAK, then HSE06, in VASP, 2 runs (151 atoms): 3,774 to 4,269 s each on 16 vCPUs (AMD EPYC).", "LAK ground state, with core levels and field gradients, in VASP (151 atoms): 608 s on 16 vCPUs (AMD EPYC).", "HSE06 ground state, with core levels and field gradients, in VASP (151 atoms): 2,952 s on 16 vCPUs (Intel Xeon)."]}